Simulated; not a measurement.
{"formula": "K2Na2OsO6", "space_group": "C2/m", "property": "spin–orbit splittings at the band edges", "method": {"name": "r²SCAN with spin–orbit coupling", "program": "dft", "known_error": "In our tests on 11 semiconductors with no atom heavier than tellurium, r²SCAN's split-off energies were typically 5% under the measured ones (in Carrier and Wei, arXiv:cond-mat/0403409), while its gaps are usually too narrow, and its spin splittings have had only one test against measurement (Sakano et al., arXiv:1205.3005)."}, "notes": ["The bands, and so the gap, were made self-consistent with spin–orbit coupling, with no atom moved.", "The crystal has an inversion, which with time reversal keeps every level twofold, so no band's spins are split.", "Coordinates of k are in the reciprocal axes of the conventional cell.", "The remaining notes are on the crystal's structure and ground state.", "The gap in r²SCAN is typically 20 to 30% too narrow, by our tests."], "values": {"r²SCAN_gap_without_the_coupling_eV": 1.61, "r²SCAN_gap_with_the_coupling_eV": 1.54, "valence_top_at": "zone-boundary point k = (0, 1, 0)", "conduction_bottom_at": "zone-boundary point k = (0, 1, 0)", "valence_spin_splitting_meV": 0, "valence_spin_splitting_coefficient_α_eV_Å": 0, "conduction_spin_splitting_meV": 0, "conduction_spin_splitting_coefficient_α_eV_Å": 0}, "structure": {"cell": {"a": 5.875, "b": 9.528, "c": 6.311, "beta": 109.73}, "sites": [["K", "4g", 0, 0.1836, 0], ["Na", "4h", 0, 0.3409, 0.5], ["Os", "2c", 0, 0, 0.5], ["O", "4i", 0.1953, 0, 0.3215], ["O", "8j", 0.1936, 0.138, 0.6801]], "relaxed_in": "r²SCAN", "starting_structure": "a calculated one from the Alexandria database"}, "ground_state": {"method": "r²SCAN", "program": "dft", "energy_above_hull_meV_per_atom": 24, "magnetic_order": "none"}, "notes_on_the_results": {"notes": ["Without the coupling, neither edge is a threefold level that lies clear of the other bands, so no split-off energy is given."]}, "run_times": {"this_property": ["r²SCAN+SOC single point with band energies (11 atoms, 63 k-points, with a search for the band edges over many further k-points): 22 s on 16 vCPUs (Intel Xeon)."]}}